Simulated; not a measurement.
{"formula": "MoO(PO4)", "space_group": "Cc", "property": "surface energy and band edges", "of": {"face": "(1 1 0)", "terminations": ["O, with Mo at 0.77 Å beneath it as cut", "O, with O3P at 0.89 Å beneath it as cut"]}, "method": {"name": "r²SCAN+U (U = 2.7 eV on Mo) on a slab, with HSE06 for the band edges that are marked so", "program": "dft"}, "notes": ["Those differ slightly, which adds to the error of any difference between the runs, and can by itself fail a check.", "The cut parts a slightly buckled plane of atoms, and a face that ends in the whole plane can have very different values.", "The cut breaks 5.6 Mo–O (1.99 to 2.32 Å) and 2.8 P–O (1.53 Å) bonds per nm², for the two new faces together.", "The slab's two sides differ, so its energy and stress are their means, and any pair of numbers is in the order of the terminations.", "The slab is bare and stoichiometric. A learned potential (PET-OMat) chose its cut and starting positions, from which r²SCAN+U relaxed it, with its middle held.", "The remaining notes are on the crystal's structure and ground state.", "The gap in r²SCAN+U may be too narrow, but a U on Mo or W can also open a gap in a crystal that is really a metal.", "r²SCAN+U can choose the wrong magnetic order, or give one to a crystal that really has none.", "A U can give moments to a compound with one d electron that really has none, as it does the metal SrVO₃, and VO₂, whose ions really pair."], "caution": "Some of these results are doubtful; see the notes after them.", "values": {"mean_surface_energy_J_per_m2": null, "ionisation_energy_eV": null, "electron_affinity_eV": null}, "structure": {"cell": {"a": 7.456, "b": 7.125, "c": 7.38, "beta": 117.78}, "sites": [["Mo", "4a", 0, 0.2311, 0], ["P", "4a", 0.2071, 0.3667, 0.7092], ["O", "4a", 0.0513, 0.4933, 0.5417], ["O", "4a", 0.1019, 0.2342, 0.7935], ["O", "4a", 0.2131, 0.1681, 0.212], ["O", "4a", 0.3104, 0.2391, 0.6181], ["O", "4a", 0.3667, 0.4866, 0.8818]], "relaxed_in": "r²SCAN+U (U = 2.7 eV on Mo)", "starting_structure": "a calculated one from the Materials Project", "slab": {"atoms": 140, "thickness_A": 24.2, "surface_cell": {"a": 7.38, "b": 10.31, "gamma": 109.7}}}, "ground_state": {"method": "r²SCAN+U", "program": "dft", "energy_above_hull_meV_per_atom": 6, "magnetic_order": "antiferromagnetic"}, "notes_on_the_results": {"notes": ["The slab, or the cell that it's set against, may not have kept the crystal's state of spins and orbitals, since the slab has under a quarter of that cell's gap. So its figures are unreliable, and none is given as a value.", "In the slab's middle, the orbitals that have a U started from the crystal's own filling. Near its faces they went on from a thinner slab's, which had started from that too. The free atoms were slightly shaken. Some or all of the outer Mo ions ended in another filling than the crystal's. The outer ions' other fillings weren't searched, and one may lie lower.", "The remaining notes are on the crystal's structure and ground state.", "The crystal lies 6 meV per atom above another structure of this formula, one from the Materials Project in space group P4/n."], "on_the_method": {"known_error": "None applies, since it gives no value."}}, "run_times": {"this_property": ["The learned potential PET-OMat, first guess at the structure, which DFT may not use (28 atoms): 12 s on 4 vCPUs (AMD EPYC).", "The learned potential PET-OMat, screening and relaxations of candidate slabs, 3 runs: from 3.0 min (at most 96 atoms, 1 face) to 11 min (at most 200 atoms, 5 faces) on 16 vCPUs (AMD EPYC), summing to 20 min.", "r²SCAN+U single point (140 atoms, 6 k-points, spin-polarised, cell with vacuum): 42 min on 16 vCPUs (Intel Xeon).", "r²SCAN+U single point, 2 runs (140 atoms, 48 k-points, spin-polarised, cell with vacuum): 66 min to 2.1 h each on 32 vCPUs (Intel Xeon).", "r²SCAN+U single point, 9 runs (spin-polarised): from 9 s (28 atoms, 36 k-points) to 3.1 min (28 atoms, 672 k-points) on 16 vCPUs (AMD EPYC), summing to 9.2 min.", "r²SCAN+U relaxation in a fixed cell, 6 runs (spin-polarised): from 36 s (28 atoms, 36 k-points, 6 steps) to 6.3 min (84 atoms, 6 k-points, cell with vacuum, 10 steps) on 16 vCPUs (AMD EPYC), summing to 13 min.", "r²SCAN+U relaxation in a fixed cell, 2 runs (140 atoms, spin-polarised, cell with vacuum): 60 min (20 k-points, 4 steps) and 76 min (9 k-points, 8 steps) on 32 vCPUs.", "r²SCAN+U single point with band energies (140 atoms, 48 k-points, bands at 17 k-points, spin-polarised, cell with vacuum): 60 min on 32 vCPUs (Intel Xeon).", "HSE06 single point with band energies (28 atoms, 3×3×3 k-mesh, bands at 4 k-points, spin-polarised): 96 s on 16 vCPUs (AMD EPYC).", "PBEsol+U single point, 2 runs (28 atoms, 8 k-points, spin-polarised): 7 to 9 s each on 4 vCPUs (AMD EPYC).", "PBEsol+U search for the lowest filling of the orbitals (28 atoms, 8 k-points, spin-polarised, light settings): 56 s on 4 vCPUs (AMD EPYC).", "HSE06 single point with band energies (28 atoms, 3×3×3 k-mesh, bands at 4 k-points, spin-polarised): 4.8 min on 16 vCPUs (AMD EPYC).", "r²SCAN+U single point with band energies, 2 runs (spin-polarised): 10 s (28 atoms, 3×3×3 k-mesh, bands at 1 k-point) and 2.5 min (84 atoms, 9 k-points, bands at 20 k-points, cell with vacuum) on 16 vCPUs (AMD EPYC).", "HSE06 single point (84 atoms, 6 k-points, spin-polarised, cell with vacuum): 73 min on 32 vCPUs (AMD EPYC).", "HSE06 single point (56 atoms, 4 k-points, spin-polarised, cell with vacuum): 25 min on 16 vCPUs (AMD EPYC).", "Together these used 276 vCPU-hours.", "These runs were for 2 cuts of its faces together."]}}